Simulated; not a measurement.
{"formula": "InCrSnF6", "space_group": "P3m1", "property": "magnetic ground state among collinear orders", "method": {"name": "r²SCAN+U+rVV10 (U = 1 eV on Cr)", "program": "dft", "known_error": "On oxides and halides with a U in our tests, it told rightly whether a magnet has a net moment or is an antiferromagnet in 158 of 184, missed measured ordered moments by 0.3 μB on average, and gave an order to 10 of 11 that really have none. Its competing phases and elements may have used one too. Put on one zero, their energies agreed within 0.13 meV per atom in nine of ten, but about one magnetic run in fifty ended in another state."}, "notes": ["The moments are spins alone, and a site's is that within a sphere whose radius is about 0.4 of its atom's shortest bond.", "The values with spin–orbit coupling rest on a further run, with no atom moved and the spins started along c. All the others leave it out.", "In our tests on five chlorides and bromides, the gap in r²SCAN with a U was up to 1.5 eV too narrow. We have tested no fluoride, whose gap may be several eV too narrow."], "caution": "Some of these results are doubtful; see the notes after them.", "structure": {"cell": {"a": 5.739, "c": 4.878}, "sites": [["In", "1a", 0, 0, 0], ["Cr", "1b", "1/3", "2/3", 0.4353], ["Sn", "1c", "2/3", "1/3", 0.5207], ["F", "3d", 0.1749, 0.8251, 0.6472], ["F", "3d", 0.5016, 0.4984, 0.2263]], "relaxed_in": "r²SCAN+U+rVV10 (U = 1 eV on Cr)", "starting_structure": "a calculated one from the Alexandria database"}, "values": {"magnetic_order": "ferromagnetic", "kind_of_order_is_decided_in_this_method": false, "net_moment_μB_per_formula_unit": 3.0, "magnetisation_T": 0.25, "site_moments_μB": {"Cr": 2.39}, "with_spin_orbit": {"sizes_of_spin_moments_μB": {"Cr": 2.39}, "net_spin_moment_μB_per_formula_unit": 3.0}, "without_it_on_the_same_k_points": {"sizes_of_spin_moments_μB": {"Cr": 2.39}, "net_spin_moment_μB_per_formula_unit": 3.0}, "list_of_orders": [{"order": "parallel spins", "energy_meV_per_magnetic_atom": 0}, {"order": "spins opposed in all of the Cr–Cr pairs at 4.88 Å and none at 5.74 Å", "energy_meV_per_magnetic_atom": 0.0}, {"order": "spins opposed in none of the Cr–Cr pairs at 4.88 Å and 2/3 at 5.74 Å", "energy_meV_per_magnetic_atom": 0.2}, {"order": "spins opposed in all of the Cr–Cr pairs at 4.88 Å and 2/3 at 5.74 Å", "energy_meV_per_magnetic_atom": 0.2}]}, "ground_state": {"method": "r²SCAN+U+rVV10", "program": "dft", "energy_above_hull_meV_per_atom": 69}, "notes_on_the_results": {"notes": ["By their coarse meshes of k-points, the list's energies can be several meV off.", "The lowest orders that were compared lie within 1 meV per magnetic atom of each other, so in this method the crystal would order only below about 10 K, if at all, unless other pairs of spins couple more strongly.", "The crystal's relaxation began in space group P3 with 9 atoms in the primitive cell, and ended within 0.03 Å of the higher symmetry of space group P3m1.", "The magnetic order is undecided, since the lowest states are too close to rank with confidence. One of them has opposed spins and no net moment, and the values are for another.", "This is the lowest state found from five collinear starts. The list's distances and energies, per Cr, are from rougher runs with fewer k-points, on the structure relaxed from parallel spins. With the two compared states relaxed and with the full k-points, the best other state lies within 0.1 meV per Cr of it. The gap depends on the order: in r²SCAN+U+rVV10 and on the same k-points, another state, with opposed spins and no net moment, has a gap that is 0.14 eV wider. The list leaves out the state without moments, which lies at +3512."]}}